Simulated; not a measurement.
{"formula": "NiCu", "space_group": "Pnma", "property": "magnetic ground state among collinear orders", "method": {"name": "r²SCAN", "program": "dft", "known_error": "On metals of V to Ni other than oxides and halides in our tests, it told rightly whether a magnet has a net moment or is an antiferromagnet in 82 of 96, made strong magnets' net moments 14% too large on average, and gave moments to 13 of 22 that have no magnetic order. Its competing phases and elements may have used any of our builds. Put on one zero, their energies agreed within 0.13 meV per atom in nine of ten, but about one magnetic run in fifty ended in another state."}, "notes": ["The moments are spins alone, and a site's is that within a sphere whose radius is about 0.4 of its atom's shortest bond.", "A label such as Ni1 counts that element's sites, in the structure's order.", "Moments that are too large can reverse the polarisation's sign, as they do in iron.", "In our tests r²SCAN made most magnetic metals' net moments too large, a few by over half. A weak moment can be several times too large, and even a large one may not be real."], "caution": "Some of these results are doubtful; see the notes after them.", "values": {"magnetic_order": "ferromagnetic", "kind_of_order_is_decided_in_this_method": true, "net_moment_μB_per_formula_unit": 0.52, "magnetisation_T": 0.28, "site_moments_μB": {"Ni1": 0.62, "Ni2": 0.52}, "spin_polarisation_at_fermi_level_percent": -53, "list_of_orders": [{"order": "parallel spins", "energy_meV_per_magnetic_atom": 0}, {"order": "spins opposed in none of the Ni1–Ni1 pairs at 2.45 Å, all of the Ni1–Ni2 pairs at 2.52 Å and all of the Ni1–Ni1 pairs at 4.99 Å (0.4 μB on Ni)", "energy_meV_per_magnetic_atom": 15.9}, {"order": "spins opposed in half of the Ni1–Ni1 pairs at 2.45 Å, none of the Ni1–Ni2 pairs at 2.52 Å and none of the Ni1–Ni1 pairs at 4.99 Å (0.4 μB on Ni)", "energy_meV_per_magnetic_atom": 16.6}, {"order": "spins opposed in all of the Ni1–Ni1 pairs at 2.45 Å, none of the Ni1–Ni2 pairs at 2.52 Å and all of the Ni1–Ni1 pairs at 4.99 Å (0.4 μB on Ni)", "energy_meV_per_magnetic_atom": 19.0}]}, "structure": {"cell": {"a": 7.088, "b": 3.511, "c": 7.018}, "sites": [["Ni", "4c", 0.121, 0.25, 0.0001], ["Ni", "4c", 0.3741, 0.25, 0.2531], ["Cu", "4c", 0.1264, 0.25, 0.5011], ["Cu", "4c", 0.3749, 0.25, 0.7504]], "relaxed_in": "r²SCAN", "starting_structure": "a calculated one from the Alexandria database"}, "ground_state": {"method": "r²SCAN", "program": "dft", "energy_above_hull_meV_per_atom": 52}, "notes_on_the_results": {"notes": ["By their coarse meshes of k-points, the list's energies can be several meV off.", "The polarisation is averaged over about 0.1 eV, and is negative since it favours the minority spin.", "Another structure of this formula, one from the Materials Project in space group R-3m, lies 13 meV per atom below the crystal.", "This is the lowest state found from 18 collinear starts. The list's distances and energies, per Ni, are from rougher runs with fewer k-points, on the structure relaxed from parallel spins. With the two compared states relaxed and with the full k-points, the best other state lies 14.5 meV per Ni higher. The list leaves out further states, from +18.2 up."]}}